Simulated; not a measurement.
{"material": "amorphous SiO₂/largely crystalline HfO₂ with an oxide layer of 75% Sc and 25% Nb", "family": "dipole layers between amorphous silica and largely crystalline hafnia", "design": {"dopant": "Sc", "codopant": "Nb", "share": 25}, "added_cations_1e14_per_cm2": {"Nb": 1.81, "Sc": 5.44}, "method": "Learned potentials made this structure. NEP89 quenched the two films, and PET-MAD relaxed them, and then, with every mass set to 25 u, melted the middle of the stack at 5000 K, held it at 3200 K for 4.5 ps, cooled it to 1400 K in 9 ps and then to 100 K, and relaxed it. r²SCAN at 500 eV (PAW, Γ point, dipole correction) then relaxed it for up to 12 steps, towards 0.12 eV/Å. Atoms tagged 0 stayed where the potentials put them, and those tagged 2 moved as one body. The undoped stacks' and crystalline oxides' values were calculated beforehand in the DFT code, with the same PAW files. A threshold shift is the vacuum step of a blank, which is the same stack with a layer of HfO₂, less this stack's.", "check_against_measurements": "This method missed its check: for six elements, differences between mean shifts were 0.32 V off, where 0.25 was allowed and predicting no change gives 0.44. That supports a large change's direction, and not its size. The other quantities are unchecked. No measured shift was compared for Nb. Measured with Sc alone, in other stacks: −0.05 V for a whole film of its oxide, with fixed charge taken out (Adachi et al., ECS Transactions 11(4), 157, 2007).", "limits": "There is no silicon channel, gate metal or fixed charge, and the layer was put at the interface by hand. The potentials have no explicit long-range electrostatics. PET-MAD's energies favour large dipoles more than r²SCAN's do, so it probably exaggerates differences between layers. The slab's free faces can set its gap. The melt's height is fixed by an assumed volume for each oxide, which the added thickness mostly repeats.", "note": "This is one small glass. Its step scatters from glass to glass by 0.6 to 1.2 V, depending on the layer, so only the mean of many is a prediction. A state's shares are as the DFT code divides it among the atoms, and another division would give other shares.", "zero_of_the_shifts": "The blank only adds HfO₂ to HfO₂, which should shift nothing, yet its vacuum step lies 0.26 ± 0.05 V from that of the stack with no layer, for an unknown cause. So the zero of these shifts is unsure by about that much, and those from the blank were mostly more negative than the measured ones. This layer's mean shift is negative from the blank and positive from the stack with no layer, so the calculation doesn't show which way it moves a threshold.", "threshold_shift_of_all_cells_V": {"mean": -0.209, "standard_error": 0.058, "cells": 128, "mean_from_the_stack_with_no_layer": 0.055}, "r2SCAN": {"vacuum_step_hafnia_less_silica_eV": -2.447, "slab_gap_eV": 3.577, "highest_filled_state_shares": {"O": 0.95, "Si": 0.03, "Hf": 0.0, "Sc": 0.01, "Nb": 0.01}, "lowest_empty_state_shares": {"O": 0.36, "Si": 0.0, "Hf": 0.05, "Sc": 0.05, "Nb": 0.53}, "threshold_shift_V": 0.757, "largest_force_left_eV_per_angstrom": 0.102, "dopants": {"Nb": {"effective_coordination_number": 4.44, "oxygen_bond_angstrom": 1.911, "share_of_its_oxygens_on_Si": 0.0, "share_of_its_oxygens_on_Hf": 0.8}, "Sc": {"effective_coordination_number": 4.55, "oxygen_bond_angstrom": 2.059, "share_of_its_oxygens_on_Si": 0.38, "share_of_its_oxygens_on_Hf": 0.58}}, "Si_O_Si_bridges": 44, "oxygens_on_one_Si": 8, "O_O_bonds": 0}, "structure_from_the_learned_potentials": {"cell_angstrom": [10.5, 10.5, 29.0], "elements": "O O O O O O O O O Si O O Si Si O Si Si Si O O O O O O O Si O O O O O Si O O O O O O O O O O Si Si Si O Si O O O Si O O O Si Si O O Si Si Si O Si O Si Si O O Si O Si Si O Hf O O O O O O O Hf Hf O O O Hf Hf O Hf O O O Hf Hf O Hf O O O Hf O O O O O O Hf O O O O Hf O O Hf O Hf Hf O O O O Hf O Hf O O O O O Hf O Hf Hf O Hf Hf O Hf O Hf O O Sc O O O Nb O O O O Nb Sc O O Sc O O Sc Sc O Sc O O", "tags": "1001000100101011101011011101100011011110001100100000001011101111101100002221211212211121211222111111121212112122211111221221121112222212212221221111111111111111111111", "positions_angstrom": [[1.749, 9.875, 12.592], [7.977, 2.748, 6.926], [0.426, 9.484, 7.508], [5.058, 8.063, 13.248], [2.584, 2.646, 5.798], [4.185, 0.449, 6.259], [9.515, 9.741, 5.321], [1.642, 5.84, 9.907], [2.039, 4.202, 7.824], [7.746, 1.691, 8.121], [9.718, 10.188, 12.17], [6.371, 1.012, 7.664], [2.249, 0.985, 9.538], [0.568, 9.525, 5.882], [2.504, 4.375, 11.893], [5.282, 5.077, 9.814], [1.872, 5.828, 11.505], [9.56, 9.828, 8.296], [5.367, 0.583, 10.24], [1.297, 8.131, 5.384], [8.703, 6.032, 10.164], [3.103, 10.133, 9.695], [8.597, 4.931, 5.684], [8.784, 7.731, 11.957], [7.55, 1.951, 9.726], [0.652, 0.42, 11.971], [0.085, 3.268, 6.296], [8.585, 4.873, 12.481], [5.461, 6.178, 11.056], [8.351, 9.051, 7.54], [9.152, 0.88, 8.126], [5.559, 10.349, 6.917], [3.709, 10.258, 14.219], [0.363, 6.114, 12.025], [2.138, 6.81, 7.56], [3.82, 2.875, 15.258], [9.62, 9.146, 9.764], [6.812, 1.733, 12.227], [0.888, 0.684, 10.378], [9.245, 4.48, 8.268], [2.243, 1.184, 7.95], [7.773, 6.522, 7.635], [9.231, 6.147, 11.715], [4.59, 7.399, 11.776], [9.147, 3.828, 6.76], [1.614, 5.299, 5.501], [3.467, 3.182, 11.311], [8.038, 7.598, 5.298], [1.598, 0.23, 5.548], [6.657, 4.666, 8.895], [1.607, 3.85, 6.306], [4.051, 5.562, 8.818], [10.165, 6.702, 6.664], [6.602, 9.758, 5.777], [6.829, 0.95, 10.816], [1.216, 6.734, 6.225], [0.573, 1.781, 12.841], [6.134, 10.435, 14.387], [4.658, 9.745, 9.654], [2.69, 1.112, 6.381], [5.007, 9.23, 14.447], [3.03, 6.915, 11.93], [8.885, 9.176, 11.22], [4.81, 8.547, 10.686], [2.136, 9.642, 14.16], [8.066, 5.465, 8.816], [4.832, 3.752, 10.62], [7.484, 9.956, 10.97], [8.619, 6.443, 6.262], [5.19, 9.317, 8.149], [2.451, 5.576, 8.572], [8.099, 9.102, 5.928], [5.526, 3.952, 21.884], [4.057, 7.453, 23.272], [2.761, 2.206, 23.646], [4.219, 5.632, 19.814], [5.203, 9.202, 23.697], [6.941, 5.76, 20.052], [1.636, 5.76, 19.935], [8.056, 3.954, 21.694], [6.827, 3.952, 18.266], [6.643, 5.702, 22.175], [1.392, 2.205, 22.172], [1.668, 2.208, 20.046], [2.749, 2.396, 10.108], [4.941, 8.622, 15.962], [1.394, 9.204, 22.169], [0.425, 5.711, 18.218], [10.455, 2.202, 23.698], [3.068, 0.436, 19.568], [6.877, 7.503, 18.162], [2.762, 9.207, 23.644], [2.76, 5.708, 23.645], [4.057, 0.452, 23.274], [8.385, 3.964, 19.573], [4.237, 2.229, 19.75], [3.168, 3.911, 19.688], [8.678, 1.827, 14.713], [6.206, 2.202, 16.272], [8.942, 6.502, 14.886], [5.508, 9.154, 18.156], [2.807, 7.454, 21.687], [1.658, 7.606, 17.952], [5.202, 5.702, 23.697], [6.941, 2.044, 19.959], [8.011, 5.705, 23.651], [9.454, 2.187, 19.784], [5.73, 2.07, 18.281], [0.276, 3.955, 21.885], [6.976, 0.309, 17.904], [0.278, 7.455, 21.884], [10.455, 9.204, 23.697], [9.308, 7.454, 23.277], [1.69, 9.211, 20.009], [1.702, 0.521, 18.117], [5.734, 5.744, 18.417], [7.934, 9.015, 15.911], [8.32, 0.404, 19.499], [4.056, 3.952, 23.275], [8.057, 0.454, 21.692], [6.911, 9.246, 19.987], [8.013, 2.206, 23.652], [8.058, 7.453, 21.693], [0.41, 2.186, 18.325], [1.855, 3.875, 18.181], [6.644, 2.204, 22.177], [9.48, 9.158, 19.577], [1.531, 5.562, 16.357], [6.55, 5.783, 16.349], [2.806, 0.454, 21.688], [5.529, 0.454, 21.885], [9.309, 0.452, 23.276], [0.278, 0.454, 21.881], [1.392, 5.706, 22.171], [2.961, 7.46, 19.567], [5.203, 2.203, 23.702], [6.645, 9.204, 22.174], [5.578, 4.108, 15.696], [5.531, 7.453, 21.884], [9.307, 3.953, 23.278], [8.012, 9.206, 23.65], [8.321, 7.491, 19.611], [2.804, 3.954, 21.69], [10.454, 5.704, 23.699], [5.0, 1.711, 13.837], [9.455, 5.762, 19.767], [3.894, 5.368, 15.558], [9.458, 7.148, 17.654], [8.082, 7.188, 16.198], [3.81, 2.153, 12.473], [4.363, 3.934, 17.672], [4.199, 9.13, 19.701], [6.187, 3.573, 13.947], [2.617, 3.95, 16.316], [3.054, 7.135, 16.155], [9.669, 0.594, 17.806], [9.795, 3.983, 18.007], [7.941, 3.135, 13.148], [1.128, 2.742, 16.111], [2.327, 8.139, 14.7], [0.188, 1.597, 14.732], [0.501, 9.395, 18.249], [1.071, 10.4, 15.108], [7.523, 0.548, 15.777], [4.465, 0.432, 18.0], [4.3, 7.286, 17.957]]}, "structure_after_r2SCAN": {"cell_angstrom": [10.5, 10.5, 29.0], "elements": "O O O O O O O O O Si O O Si Si O Si Si Si O O O O O O O Si O O O O O Si O O O O O O O O O O Si Si Si O Si O O O Si O O O Si Si O O Si Si Si O Si O Si Si O O Si O Si Si O Hf O O O O O O O Hf Hf O O O Hf Hf O Hf O O O Hf Hf O Hf O O O Hf O O O O O O Hf O O O O Hf O O Hf O Hf Hf O O O O Hf O Hf O O O O O Hf O Hf Hf O Hf Hf O Hf O Hf O O Sc O O O Nb O O O O Nb Sc O O Sc O O Sc Sc O Sc O O", "tags": "1001000100101011101011011101100011011110001100100000001011101111101100002221211212211121211222111111121212112122211111221221121112222212212221221111111111111111111111", "positions_angstrom": [[1.777, 9.884, 12.443], [7.977, 2.748, 6.926], [0.426, 9.484, 7.508], [5.151, 8.009, 13.152], [2.584, 2.646, 5.798], [4.185, 0.449, 6.259], [9.515, 9.741, 5.321], [1.639, 5.805, 9.907], [2.039, 4.202, 7.824], [7.746, 1.691, 8.121], [9.711, 10.174, 12.142], [6.371, 1.012, 7.664], [2.216, 0.966, 9.518], [0.568, 9.525, 5.882], [2.506, 4.367, 11.906], [5.277, 5.045, 9.787], [1.893, 5.823, 11.495], [9.56, 9.828, 8.296], [5.35, 0.562, 10.229], [1.297, 8.131, 5.384], [8.719, 6.047, 10.15], [3.085, 10.126, 9.708], [8.597, 4.931, 5.684], [8.778, 7.725, 11.953], [7.551, 1.946, 9.728], [0.634, 0.397, 11.86], [0.085, 3.268, 6.296], [8.674, 4.856, 12.427], [5.502, 6.13, 11.029], [8.351, 9.051, 7.54], [9.152, 0.88, 8.126], [5.559, 10.349, 6.917], [3.811, 10.24, 14.011], [0.399, 6.159, 12.018], [2.138, 6.81, 7.56], [3.986, 2.872, 15.08], [9.616, 9.109, 9.749], [6.811, 1.677, 12.18], [0.815, 0.633, 10.264], [9.245, 4.48, 8.268], [2.243, 1.184, 7.95], [7.773, 6.522, 7.635], [9.275, 6.164, 11.689], [4.629, 7.352, 11.706], [9.147, 3.828, 6.76], [1.614, 5.299, 5.501], [3.436, 3.162, 11.29], [8.038, 7.598, 5.298], [1.598, 0.23, 5.548], [6.657, 4.666, 8.895], [1.607, 3.85, 6.306], [4.051, 5.562, 8.818], [10.165, 6.702, 6.664], [6.602, 9.758, 5.777], [6.824, 0.906, 10.767], [1.216, 6.734, 6.225], [0.591, 1.789, 12.68], [6.244, 10.406, 14.197], [4.633, 9.732, 9.635], [2.69, 1.112, 6.381], [5.106, 9.23, 14.269], [3.072, 6.892, 11.886], [8.88, 9.154, 11.193], [4.813, 8.501, 10.619], [2.232, 9.655, 13.988], [8.066, 5.465, 8.816], [4.789, 3.72, 10.566], [7.475, 9.92, 10.927], [8.619, 6.443, 6.262], [5.19, 9.317, 8.149], [2.451, 5.576, 8.572], [8.099, 9.102, 5.928], [5.778, 3.951, 21.608], [4.308, 7.452, 22.995], [3.013, 2.205, 23.37], [4.468, 5.634, 19.596], [5.455, 9.201, 23.42], [7.186, 5.756, 19.779], [1.878, 5.76, 19.662], [8.308, 3.953, 21.418], [7.05, 3.951, 17.985], [6.895, 5.701, 21.898], [1.644, 2.204, 21.895], [1.911, 2.206, 19.776], [2.655, 2.376, 10.134], [5.057, 8.656, 15.793], [1.645, 9.203, 21.893], [0.633, 5.712, 17.962], [10.706, 2.201, 23.422], [3.299, 0.444, 19.292], [7.086, 7.501, 17.899], [3.014, 9.206, 23.368], [3.012, 5.707, 23.369], [4.308, 0.451, 22.998], [8.61, 3.965, 19.298], [4.473, 2.24, 19.476], [3.407, 3.926, 19.411], [8.79, 1.854, 14.517], [6.349, 2.197, 16.0], [9.202, 6.521, 14.653], [5.718, 9.149, 17.885], [3.058, 7.453, 21.41], [1.871, 7.62, 17.688], [5.453, 5.701, 23.42], [7.183, 2.053, 19.688], [8.263, 5.704, 23.374], [9.689, 2.188, 19.521], [5.953, 2.068, 18.017], [0.528, 3.954, 21.608], [7.191, 0.32, 17.638], [0.529, 7.454, 21.607], [10.707, 9.203, 23.42], [9.559, 7.453, 23.0], [1.923, 9.221, 19.734], [1.935, 0.531, 17.845], [5.947, 5.744, 18.17], [8.098, 9.007, 15.665], [8.559, 0.406, 19.218], [4.307, 3.951, 22.998], [8.308, 0.453, 21.416], [7.153, 9.252, 19.718], [8.265, 2.205, 23.375], [8.31, 7.452, 21.416], [0.641, 2.193, 18.063], [2.061, 3.882, 17.934], [6.896, 2.203, 21.9], [9.714, 9.16, 19.28], [1.705, 5.579, 16.121], [6.756, 5.798, 16.077], [3.058, 0.453, 21.412], [5.78, 0.453, 21.608], [9.561, 0.452, 22.999], [0.53, 0.453, 21.604], [1.644, 5.705, 21.894], [3.183, 7.462, 19.301], [5.455, 2.202, 23.425], [6.896, 9.203, 21.898], [5.748, 4.14, 15.45], [5.782, 7.452, 21.607], [9.558, 3.952, 23.002], [8.264, 9.205, 23.373], [8.554, 7.492, 19.33], [3.056, 3.953, 21.414], [10.706, 5.703, 23.423], [5.155, 1.709, 13.65], [9.693, 5.765, 19.527], [4.063, 5.375, 15.296], [9.65, 7.126, 17.398], [8.282, 7.183, 15.932], [3.805, 2.122, 12.431], [4.568, 3.993, 17.441], [4.428, 9.125, 19.427], [6.318, 3.613, 13.712], [2.805, 3.969, 16.071], [3.216, 7.142, 15.935], [9.893, 0.61, 17.532], [10.005, 3.992, 17.752], [8.067, 3.088, 12.955], [1.284, 2.766, 15.904], [2.418, 8.153, 14.525], [0.296, 1.62, 14.578], [0.736, 9.41, 17.95], [1.211, 10.437, 14.966], [7.666, 0.53, 15.527], [4.687, 0.435, 17.741], [4.502, 7.245, 17.71]]}, "run_times": ["melt and quench of 2 cells with the learned potential PET-MAD, 64 runs (166 atoms): 2,977 to 4,756 s each on 4 vCPUs (AMD EPYC, Intel Xeon).", "r²SCAN relaxation, 128 runs (166 atoms): 106 to 1,069 s each on 16 vCPUs (AMD EPYC, Intel Xeon).", "HSE06 single point, 4 runs (166 atoms): 467 to 502 s each on 16 vCPUs (AMD EPYC)."]}